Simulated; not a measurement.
{"formula": "CsAuBr3", "space_group": "I4/mmm", "property": "the gap in a hybrid made for molecules, with unscreened exchange at long range", "method": {"name": "a long-range corrected hybrid, starting from the crystal as relaxed in r²SCAN+rVV10", "program": "dft", "settings": {"hybrid": "CAM-B3LYP"}, "run_in": "CAM-B3LYP", "as_run": ["The DFT code calculated the crystal as relaxed in r²SCAN+rVV10, with no atom moved, in CAM-B3LYP, which has 19% exact exchange at short range and 65% at long range, with parameters fitted to molecules."], "in_general": "CAM-B3LYP (Yanai et al., 2004) and LC-ωPBE (Vydrov and Scuseria, 2006) lack a crystal's screening. Spin–orbit coupling and zero-point motion are left out. Allowing for those, in our tests CAM-B3LYP's gaps were 1 to 3 eV too wide in semiconductors and main-group oxides, and LC-ωPBE's 4 to 5, reaching 5 and 7 with partly filled d shells. CAM-B3LYP was within about 1 eV in alkali halides and alkaline-earth fluorides. The DFT code gives the levels and the moments. Our own scripts find the band edges, taking levels between the k-mesh's points from a like hybrid of shorter range."}, "notes": ["The DFT code calculated the crystal as relaxed in r²SCAN+rVV10, with no atom moved, in CAM-B3LYP, which has 19% exact exchange at short range and 65% at long range, with parameters fitted to molecules."], "structure": {"cell": {"a": 7.677, "c": 11.26}, "sites": [["Cs", "4d", 0, 0.5, 0.25], ["Au", "2a", 0, 0, 0], ["Au", "2b", 0, 0, 0.5], ["Br", "4e", 0, 0, 0.2174], ["Br", "8h", 0.2704, 0.2704, 0]], "relaxed_in": "r²SCAN+rVV10", "starting_structure": "a calculated one from the Materials Project"}, "values": {"band_gap_by_CAM-B3LYP_in_eV": 2.8}, "notes_on_the_results": {"notes": ["Band gap (CAM-B3LYP): 2.80 eV, indirect, from a point near k = (0.4, 0, 0) to a point near k = (0.49, 0, 0.08). At their nearest, the two edges' k-points lie 0.09 Å⁻¹ apart. The least direct gap is 2.85 eV, at a point near k = (0.45, 0, 0.03). r²SCAN+rVV10's own gap is 0.42 eV, and its least direct gap is 0.46 eV. Here k is in the reciprocal axes of the conventional cell."]}, "run_times": {"this_calculation": ["CAM-B3LYP single point (10 atoms, 75 k-points): 84 s on 16 vCPUs (AMD EPYC).", "The DFT code, double-range-separated hybrid single point with band energies (10 atoms, 75 k-points, bands at 3 k-points): 3.2 min on 16 vCPUs (AMD EPYC).", "Together these used 74 vCPU-minutes."]}}